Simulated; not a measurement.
{"formula": "Tm4Mn4Sn7", "space_group": "I4/mmm", "property": "orbital make-up of the electronic states", "method": {"name": "r²SCAN, with Löwdin's projections of the states", "program": "our DFT code", "known_error": "In our tests on 61 crystals, our DFT code and VASP agreed within 0.05 eV on a centre and 1 point on a share nine times in ten, but another choice of orbitals often changes a share by 10 to 60% of itself, and typically moves a centre by 0.1 eV, or by 0.3 for an early metal's d and 0.7 for a metal's p."}, "notes": ["Our DFT code projects the states on free atoms' orbitals, made orthogonal by Löwdin's method, and our own script averages over energy, so counts and shares are approximate.", "A shell's centre is the mean energy of the middle 80% of its filled states, over all its element's atoms, and its marks are the means around their 10% and 90% points. Its count includes its share of the bonds, so a formally empty shell has one too.", "Energies are from the Fermi level, and states are counted down to −12 eV, or −17 for Tm 5d, Sn 5s and Sn 5p. A shell may have gaps between its marks, so its centre is a mean and needn't be a level. Weight in a distant band can pull a mark far out, and the centre too.", "Densities of states are of both spins, and are converged to about 5%, except beside narrow peaks and in dips. Those at the Fermi level are averaged over about 0.1 eV, so beside a steep edge they take in its tail.", "The rest of the states lies in shells that aren't named, such as most elements' outer s, or in no orbital, as between the atoms. Most metals' empty p shells aren't projected on, so their neighbours' counts and shares take in part of that weight.", "The d shell of Tm is wide enough to take in part of the neighbours' states, so its weight in the filled states and at the Fermi level can be too high.", "These states are calculated without spin–orbit coupling, which would split Sn 5p.", "The remaining notes are on the crystal's structure and ground state.", "Tm is calculated as trivalent, with its 4f electrons held in the core, so their moment and levels are left out. Its PAW file is pslibrary's, regenerated with an added f projector that was set by agreement with VASP.", "r²SCAN can give a metal moments that are too large, or that the real one lacks, and can choose the wrong order."], "values": {"filled_shells": {"Tm 5d": {"electrons_per_atom": 2.2, "centre_eV": -2.28, "lower_mark_eV": -6.9, "upper_mark_eV": -0.4}, "Mn 3d": {"electrons_per_atom": 5.6, "centre_eV": -3.07, "lower_mark_eV": -4.3, "upper_mark_eV": -1.1}, "Sn 5s": {"electrons_per_atom": 1.4, "centre_eV": -7.7, "lower_mark_eV": -9.6, "upper_mark_eV": -3.6}, "Sn 5p": {"electrons_per_atom": 3.1, "centre_eV": -2.81, "lower_mark_eV": -6.0, "upper_mark_eV": -0.8}}, "states_at_the_fermi_level_per_eV_per_atom": 0.31, "mean_states_per_eV_per_atom_in_ranges_from_the_fermi_level": {"−1.5 to 0 eV": 0.57, "−0.3 to 0 eV": 0.48, "0 to 0.3 eV": 0.46, "0 to 1.5 eV": 0.58}, "shares_at_the_fermi_level_percent": {"Tm 5d": 33, "Mn 3d": 31, "Sn 5p": 24, "Sn 5s": 4, "the rest": 7}, "states_at_the_fermi_level_per_eV_per_atom_of_its_element": {"Tm 5d": 0.39, "Mn 3d": 0.36, "Sn 5s": 0.029, "Sn 5p": 0.16}}, "structure": {"cell": {"a": 14.951, "c": 5.943}, "sites": [["Tm", "8h", 0.3612, 0.3612, 0], ["Tm", "8i", 0.1928, 0, 0], ["Mn", "16k", 0.1503, 0.6503, 0.25], ["Sn", "4e", 0, 0, 0.2506], ["Sn", "8h", 0.2013, 0.2013, 0], ["Sn", "8i", 0.4037, 0, 0], ["Sn", "8j", 0.2168, 0.5, 0]], "relaxed_in": "r²SCAN", "starting_structure": "a measured one from the Crystallography Open Database"}, "ground_state": {"method": "r²SCAN", "program": "our DFT code", "energy_above_hull_meV_per_atom": 0, "magnetic_order_without_4f_moments": "antiferromagnetic"}, "notes_on_the_results": {"notes": ["Within 1.5 eV of the Fermi level the density of states, per eV and atom and averaged over about 0.1 eV, is highest (0.91) at +1.45 eV. Within 1.5 eV of the Fermi level it is lowest (0.31) at the Fermi level."]}, "run_times": {"this_property": ["Our DFT code, r²SCAN single point with density of states (60 atoms, 54 k-points, 275-point k-mesh for the density of states, spin-polarised): 13 min on 16 vCPUs (AMD EPYC)."]}}